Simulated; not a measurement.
{"formula": "Mg4Pd2AgAu", "space_group": "R-3m", "property": "Mössbauer parameters", "of": {"nucleus": "197Au"}, "method": {"name": "r²SCAN", "program": "dft", "known_error": "Those of linear gold(I) were 11 to 38% too small, and those of square-planar gold(III) up to 1.9 mm/s off, most of all where the measured one is near zero."}, "notes": ["Spin–orbit coupling is left out, which can move the gradients at and beside Au. In our tests it moved some heavy elements' by next to nothing, and Bi's in Bi₂Se₃ by over half.", "The line was fitted to shifts from −1.47 to +2.45 mm/s, so one outside that range may be further off."], "values": {"sites": {"Au": {"isomer_shift_mm_per_s": null, "quadrupole_splitting_mm_per_s": -0.02}}}, "structure": {"cell": {"a": 4.552, "c": 22.31}, "sites": [["Mg", "6c", 0, 0, 0.1263], ["Mg", "6c", 0, 0, 0.3762], ["Pd", "6c", 0, 0, 0.2517], ["Ag", "3a", 0, 0, 0], ["Au", "3b", 0, 0, 0.5]], "relaxed_in": "r²SCAN", "starting_structure": "a calculated one from the Alexandria database"}, "ground_state": {"method": "r²SCAN", "program": "dft", "energy_above_hull_meV_per_atom": 12, "magnetic_order": "none"}, "notes_on_the_results": {"notes": ["The parameters are for atoms at rest. Velocities are for the γ ray of 77.3 keV. The splitting has the sign of eQVzz, for the ground level's tabulated quadrupole moment Q of +547 mb (Stone, IAEA, INDC(NDS)-0833, 2021).", "At Au the isomer shift comes out as +4.35 mm/s.", "At Au, a coarser mesh of k-points changes the quadrupole splitting by 0.01 mm/s.", "So its gradient, in 10²¹ V/m², isn't given as a value: Vzz = −0.22 along c (towards a neighbouring Mg) and η = 0.", "By Löwdin's projections in the DFT code, Au's d orbitals hold 9.82 electrons, and dxy + dx²−y² − (dxz + dyz)/2 − dz² is 0.00, with z along the axis of Vzz. These counts move charge from anions to cations, so they compare only between sites with like neighbours, and to about 0.03 electron. A positive imbalance makes Vzz more positive, but uneven p orbitals, which aren't counted, often outweigh it.", "The isomer shift is against a source in Pt, from the density at the nucleus by a straight line that is fitted to the measured shifts of 12 sites. It misses those by nearly a fifth of their range, so the shift isn't given as a value."]}, "run_times": {"this_property": ["r²SCAN single point with electric field gradients (8 atoms, 2,916 k-points): 56 s on 4 vCPUs (Intel Xeon).", "r²SCAN single point with electric field gradients on a coarser k-mesh as a check (8 atoms, 1,372 k-points): 22 s on 4 vCPUs (Intel Xeon).", "r²SCAN single point (8 atoms, 864 k-points): 27 s on 4 vCPUs (AMD EPYC).", "Together these used 7.0 vCPU-minutes."]}}